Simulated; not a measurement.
{"subject": "Diffusion of F along the coincidence interface of Ru(0001) with β-Si3N4(0001)", "series": ["Solutes and the host's own atoms diffusing along the coincidence interface of Ru(0001) with β-Si3N4(0001), in which the moving element changes", "Diffusion of F along interfaces of Ru (hcp), in which the liner or cap changes"], "method": "Plane-wave PAW r²SCAN, at a cutoff of 570 eV, with no spin–orbit coupling, zero-point energy, tunnelling or entropy. The periodic cell has 318 sites and one defect, 13.5 Å from its images. Its size is fixed, as are the atoms at its second interface, 12.5 Å away. The perfect crystal's cell has 96 sites, and meshes that are about as dense. A learned potential proposed the defect's forms and the hops between them, some of several atoms at once, from 4.5 Å into the Ru, where heights are negative, to 1.0 Å beyond the interface. The guest wasn't tried on the sites of the Si3N4 or inside that, where it may lie lower. An optimiser of ours then relaxed on r²SCAN's forces the forms that might be lowest, and the forms and saddles of the lowest routes, aiming at 0.03 eV/Å, on 2 k-points and with a Gaussian smearing of 0.25 eV. Those runs had no spin. Hops in which atoms pass from site to site in a ring round the cell were left out. Each relaxed hop was traced from end to end, in steps that move no atom by more than about 1 Å, so a short one may have no points but its ends and its top. No frequencies were calculated. Each energy is a single point on 16 k-points, with a search for lower electronic states, extrapolated from a smearing of 0.15 eV. There the program solves a few k-points and interpolates to the rest, and the search's trials take a coarser mesh. The other methods are such single points on r²SCAN's deciding structures, on 16 k-points, scaled to their own volume of Ru: PBEsol (510 eV, lengths × 0.9954) and RPBE (510 eV, lengths × 1.0116). Lengths, charges and moments are r²SCAN's. A route is a chain of hops that carries F on without end, at least partly along the named direction, and its migration barrier is its highest point over that defect's lowest form. A guest and its vacancy or extra atom travel together, within about half the cell's width, so routes on which they part are left out. Each activation energy counts from the lowest state in its own cell, so where the interface binds the mover it can have a higher one than the crystal and still carry more. An activation energy adds the cost of forming that defect from the lowest state of F in the same cell, with the host's atoms taken from or given to the perfect crystal.", "known_errors": "In random cases without a gap, a second search, twice as hard and on another potential, changed the easiest direction's value by 0.03 eV on average (2% of the mean value), and by over 0.1 eV in 4 of 32, and the other direction's by 0.02 eV on average (1% of the mean value), and by over 0.1 eV in 3 of 32. In tests, mostly of metals' grain boundaries, a new search in a cell of about twice the area changed the easiest direction's value by 0.15 eV on average (8% of the mean value), and by over 0.1 eV in 7 of 12, and the other direction's by 0.13 eV on average (6% of the mean value), and by over 0.1 eV in 3 of 11. One ordered boundary or interface at 0 K isn't a real one, which is more disordered and has many routes.", "lab_check": "This sort missed its lab check, of activation energies along wires' interfaces. Differences between liners or caps were off by 0.39 eV, or 128% of their measured size. Real liners and caps are often amorphous, and ours are crystals.", "clean_interface": {"method": "r²SCAN", "surface_cells_of_wire_and_partner": [25, 3], "angle_between_their_shortest_lattice_vectors_deg": 30.0, "wire_strain_percent": 0, "partner_principal_strains_percent": [2.6, 2.6], "wire_thickness_A": 12.5, "partner_thickness_A": 12.0, "wire_atoms_in_a_full_layer": 25, "wire_atoms_added_at_the_interface": 0, "wires_outer_layers": [{"atoms": 25, "spacing_from_the_partners_first_layer_A": 2.01}], "pairs_across_the_interface": {"Ru-N": {"shortest_A": 2.09, "within_2.6_A": {"pairs_per_nm2": 11.4, "mean_A": 2.26}}, "Ru-Si": {"shortest_A": 2.3, "within_3.08_A": {"pairs_per_nm2": 17.1, "mean_A": 2.69}}}, "work_of_separation_J_m2": 2.63, "work_of_parting_one_layer_within_the_wire_J_m2": 5.14, "found_by": "learned potentials' searches over translations and the number of the wire's atoms, with the lowest forms relaxed in r²SCAN. The orientation and termination were chosen, and the interface was kept sharp."}, "doubts": ["Some of these results are doubtful; see the notes after them."], "in_the_perfect_crystal": [{"defect": "F on a site", "searched": {"PET-MAD": {"starts": 5, "forms": 1}, "r²SCAN": {"forms": 1}}, "forms": [{"form": "A", "F": {"neighbours_A": {"Ru": [2.14, 2.15, 2.15]}, "next_atom_beyond_those_A": 2.85, "Voronoi_volume_A3": 13.5, "from_the_nearest_Ru_site_A": 0.73, "Bader_charge_e": -0.68}, "over_the_lowest_form_eV": {"r²SCAN": 0.0}}], "lowest_form_over_the_lowest_state_of_F_here_eV": {"r²SCAN": 0.0, "PBEsol": 0.0, "RPBE": 0.0}}, {"defect": "F in place of Ru, with one Ru vacancy", "not_calculated": "The learned potential put this defect's forms, and any routes that it found, over 1 eV above another's."}, {"defect": "F as an interstitial", "searched": {"PET-MAD": {"starts": 23, "forms": 2, "paths": 28}, "r²SCAN": {"forms": 2, "paths": 4, "further_tops_looked_at": 2}}, "forms": [{"form": "A", "F": {"neighbours_A": {"Ru": [1.93, 1.98, 1.98, 1.98]}, "next_atom_beyond_those_A": 2.79, "Voronoi_volume_A3": 10.5, "Bader_charge_e": -0.7}, "over_the_lowest_form_eV": {"r²SCAN": 0.0}}, {"form": "B", "F": {"neighbours_A": {"Ru": [1.99, 1.99, 1.99, 2.31, 2.32, 2.32]}, "next_atom_beyond_those_A": 3.18, "Voronoi_volume_A3": 9.8, "Bader_charge_e": -0.73}, "over_the_lowest_form_eV": {"r²SCAN": 0.23}}], "lowest_form_over_the_lowest_state_of_F_here_eV": {"r²SCAN": 1.39, "PBEsol": 1.48, "RPBE": 1.5}, "main_hops": [{"hop": 1, "between_forms": ["B", "B"], "atoms_that_move_A": [["F", 2.13]], "F_at_the_top": {"neighbours_A": {"Ru": [1.89, 1.89, 1.89]}, "next_atom_beyond_those_A": 2.69, "Voronoi_volume_A3": 10.0, "Bader_charge_e": -0.7}, "top_over_its_two_ends_eV": {"r²SCAN": [0.32, 0.32]}, "top_over_the_lowest_form_eV": {"r²SCAN": 0.55}}], "lowest_route_in_any_direction": {"hops_in_a_repeat": 2, "repeat_A": 4.26, "highest_hop": 1, "migration_barrier_eV": {"r²SCAN": 0.55, "PBEsol": 0.45, "RPBE": 0.44}}}], "at_the_interface": [{"defect": "F on a site", "searched": {"PET-MAD": {"starts": 34, "forms": 19}, "r²SCAN": {"forms": 1}}, "forms": [{"form": "A", "F": {"height_A": -0.1, "neighbours_A": {"Si": [1.6]}, "next_atom_beyond_those_A": 2.51, "Voronoi_volume_A3": 14.3, "from_the_nearest_Ru_site_A": 1.14, "Bader_charge_e": -0.92}, "over_the_lowest_form_eV": {"r²SCAN": 0.0}}], "lowest_form_over_the_lowest_state_of_F_here_eV": {"r²SCAN": 0.0, "PBEsol": 0.37, "RPBE": 0.0}}, {"defect": "F in place of Ru, with one Ru vacancy", "searched": {"PET-MAD": {"starts": 292, "forms": 261, "paths": 326}, "r²SCAN": {"forms": 20, "paths": 17, "further_tops_looked_at": 12}}, "forms": [{"form": "A", "F": {"height_A": -0.16, "neighbours_A": {"Si": [1.61]}, "next_atom_beyond_those_A": 2.46, "Voronoi_volume_A3": 15.0, "from_the_nearest_Ru_site_A": 1.1, "Bader_charge_e": -0.92}, "emptiest_Ru_site_before_it_was_emptied": {"height_A": -1.07, "neighbours_A": {"N": [2.23], "Si": [2.38], "Ru": [2.52, 2.59, 2.62, 2.65, 2.68, 2.7, 2.78, 2.82, 2.82]}, "next_atom_beyond_those_A": 3.02, "Voronoi_volume_A3": 13.0}, "nearest_atom_to_that_site_now_A": 2.1, "F_to_that_A": 2.65, "over_the_lowest_form_eV": {"r²SCAN": 0.0}}, {"form": "B", "F": {"height_A": 0.07, "neighbours_A": {"Si": [1.65]}, "next_atom_beyond_those_A": 2.21, "Voronoi_volume_A3": 16.2, "from_the_nearest_Ru_site_A": 1.33, "Bader_charge_e": -0.88}, "emptiest_Ru_site_before_it_was_emptied": {"height_A": -1.03, "neighbours_A": {"Ru": [2.54, 2.54, 2.54, 2.61, 2.61, 2.61, 2.72, 2.72, 2.72]}, "next_atom_beyond_those_A": 3.2, "Voronoi_volume_A3": 15.0}, "nearest_atom_to_that_site_now_A": 2.47, "F_to_that_A": 2.66, "over_the_lowest_form_eV": {"r²SCAN": 0.87}}, {"form": "C", "F": {"height_A": 0.09, "neighbours_A": {"Si": [1.64]}, "next_atom_beyond_those_A": 2.26, "Voronoi_volume_A3": 14.1, "from_the_nearest_Ru_site_A": 1.33, "Bader_charge_e": -0.9}, "emptiest_Ru_site_before_it_was_emptied": {"height_A": -1.18, "neighbours_A": {"Si": [2.3], "Ru": [2.5, 2.52, 2.55, 2.63, 2.64, 2.65, 2.67, 2.69, 2.83]}, "next_atom_beyond_those_A": 3.07, "Voronoi_volume_A3": 13.3}, "nearest_atom_to_that_site_now_A": 2.15, "F_to_that_A": 3.89, "over_the_lowest_form_eV": {"r²SCAN": 2.04}}, {"form": "D", "F": {"height_A": -0.91, "neighbours_A": {"Ru": [2.14, 2.22, 2.24]}, "next_atom_beyond_those_A": 2.67, "Voronoi_volume_A3": 17.8, "from_the_nearest_Ru_site_A": 1.21, "Bader_charge_e": -0.7, "moment_muB": 0.01}, "emptiest_Ru_site_before_it_was_emptied": {"height_A": -0.93, "neighbours_A": {"N": [2.19], "Ru": [2.6, 2.62, 2.63, 2.64, 2.67, 2.71, 2.72, 2.73, 2.77]}, "next_atom_beyond_those_A": 3.14, "Voronoi_volume_A3": 14.1}, "nearest_atom_to_that_site_now_A": 1.54, "F_to_that_A": 1.54, "over_the_lowest_form_eV": {"r²SCAN": 2.43}}, {"form": "E", "F": {"height_A": 0.11, "neighbours_A": {"Si": [1.67]}, "next_atom_beyond_those_A": 2.18, "Voronoi_volume_A3": 16.3, "from_the_nearest_Ru_site_A": 1.65, "Bader_charge_e": -0.88}, "emptiest_Ru_site_before_it_was_emptied": {"height_A": -1.03, "neighbours_A": {"Ru": [2.54, 2.54, 2.54, 2.61, 2.61, 2.61, 2.72, 2.72, 2.72]}, "next_atom_beyond_those_A": 3.2, "Voronoi_volume_A3": 15.0}, "nearest_atom_to_that_site_now_A": 2.47, "F_to_that_A": 2.94, "over_the_lowest_form_eV": {"r²SCAN": 2.45}}], "lowest_form_over_the_lowest_state_of_F_here_eV": {"r²SCAN": 0.46, "PBEsol": 0.83, "RPBE": 0.41}, "main_hops": [{"hop": 1, "between_forms": ["D", "E"], "atoms_that_move_A": [["F", 1.91]], "F_at_the_top": {"height_A": -0.01, "neighbours_A": {"Ru": [2.03], "Si": [2.19, 2.52], "N": [2.44, 2.6]}, "next_atom_beyond_those_A": 2.94, "Voronoi_volume_A3": 17.7, "Bader_charge_e": -0.74}, "top_over_its_two_ends_eV": {"r²SCAN": [0.64, 0.62]}, "top_over_the_lowest_form_eV": {"r²SCAN": 3.08}}, {"hop": 2, "between_forms": ["E", "one that isn't listed"], "atoms_that_move_A": [["Ru", 2.47]], "Ru_at_the_top": {"height_A": -1.08, "neighbours_A": {"F": [2.15], "Ru": [2.34, 2.36, 2.66, 2.76], "N": [2.39]}, "next_atom_beyond_those_A": 3.25, "Voronoi_volume_A3": 16.4, "Bader_charge_e": 0.42, "moment_muB": 1.22}, "top_over_the_lowest_form_eV": {"r²SCAN": 3.32}}, {"hop": 3, "between_forms": ["C", "B"], "atoms_that_move_A": [["Ru", 2.79], ["Ru", 2.7]], "Ru_at_the_top": {"height_A": -0.97, "neighbours_A": {"N": [2.35], "Ru": [2.46, 2.5, 2.6, 2.62, 2.77], "F": [2.5]}, "next_atom_beyond_those_A": 3.27, "Voronoi_volume_A3": 16.7, "Bader_charge_e": 0.32, "moment_muB": 1.15}, "top_over_its_two_ends_eV": {"r²SCAN": [1.31, 2.49]}, "top_over_the_lowest_form_eV": {"r²SCAN": 3.35}}], "lowest_route_along_[2-1-10]": {"hops_in_a_repeat": 26, "repeat_A": {"[2-1-10]": 13.52, "[01-10]": 0.0}, "highest_hop": 3, "migration_barrier_eV": {"r²SCAN": 3.35, "PBEsol": 3.72, "RPBE": 3.22}}, "lowest_route_along_[01-10]": {"hops_in_a_repeat": 26, "repeat_A": {"[2-1-10]": 6.76, "[01-10]": 11.71}, "highest_hop": 3, "migration_barrier_eV": {"r²SCAN": 3.35, "PBEsol": 3.72, "RPBE": 3.22}}}, {"defect": "F as an interstitial", "searched": {"PET-MAD": {"starts": 188, "forms": 54, "paths": 112}, "r²SCAN": {"forms": 8, "paths": 7}}, "forms": [{"form": "A", "F": {"height_A": 0.95, "neighbours_A": {"Si": [1.85], "Ru": [2.07]}, "next_atom_beyond_those_A": 2.41, "Voronoi_volume_A3": 15.0, "Bader_charge_e": -0.81}, "over_the_lowest_form_eV": {"r²SCAN": 0.0}}, {"form": "B", "F": {"height_A": 0.69, "neighbours_A": {"Si": [1.75, 2.23], "Ru": [1.99], "N": [2.2]}, "next_atom_beyond_those_A": 2.48, "Voronoi_volume_A3": 11.1, "Bader_charge_e": -0.85}, "over_the_lowest_form_eV": {"r²SCAN": 0.55}}, {"form": "C", "F": {"height_A": 0.33, "neighbours_A": {"Ru": [2.12, 2.13, 2.13], "N": [2.24, 2.7, 2.7, 2.7], "Si": [2.72, 2.72, 2.73]}, "next_atom_beyond_those_A": 3.32, "Voronoi_volume_A3": 11.9, "Bader_charge_e": -0.69}, "over_the_lowest_form_eV": {"r²SCAN": 0.66}}, {"form": "D", "F": {"height_A": 0.12, "neighbours_A": {"Ru": [2.06, 2.06, 2.06], "N": [2.34]}, "next_atom_beyond_those_A": 2.7, "Voronoi_volume_A3": 12.5, "Bader_charge_e": -0.67}, "over_the_lowest_form_eV": {"r²SCAN": 0.8}}, {"form": "E", "F": {"height_A": 0.24, "neighbours_A": {"Ru": [2.04, 2.13, 2.21], "N": [2.36, 2.54, 2.55, 2.65], "Si": [2.4, 2.47]}, "next_atom_beyond_those_A": 2.99, "Voronoi_volume_A3": 11.3, "Bader_charge_e": -0.71}, "over_the_lowest_form_eV": {"r²SCAN": 1.3}}], "lowest_form_over_the_lowest_state_of_F_here_eV": {"r²SCAN": 0.14, "PBEsol": 0.0, "RPBE": 0.07}, "main_hops": [{"hop": 1, "between_forms": ["B", "C"], "atoms_that_move_A": [["F", 2.03]], "F_at_the_top": {"height_A": 0.56, "neighbours_A": {"Ru": [1.92], "Si": [2.13], "N": [2.21, 2.4, 2.49]}, "next_atom_beyond_those_A": 2.63, "Voronoi_volume_A3": 12.0, "Bader_charge_e": -0.72}, "top_over_its_two_ends_eV": {"r²SCAN": [0.52, 0.41]}, "top_over_the_lowest_form_eV": {"r²SCAN": 1.07}}, {"hop": 2, "between_forms": ["A", "B"], "atoms_that_move_A": [["F", 2.66]], "F_at_the_top": {"height_A": 0.51, "neighbours_A": {"Si": [1.66]}, "next_atom_beyond_those_A": 2.07, "Voronoi_volume_A3": 13.0, "Bader_charge_e": -0.88}, "top_over_its_two_ends_eV": {"r²SCAN": [1.1, 0.55]}, "top_over_the_lowest_form_eV": {"r²SCAN": 1.1}}, {"hop": 3, "between_forms": ["E", "D"], "atoms_that_move_A": [["F", 1.46]], "F_at_the_top": {"height_A": 0.32, "neighbours_A": {"Ru": [2.0, 2.03]}, "next_atom_beyond_those_A": 2.32, "Voronoi_volume_A3": 11.9, "Bader_charge_e": -0.7}, "top_over_its_two_ends_eV": {"r²SCAN": [0.17, 0.67]}, "top_over_the_lowest_form_eV": {"r²SCAN": 1.47}}, {"hop": 4, "between_forms": ["A", "E"], "atoms_that_move_A": [["F", 3.4]], "F_at_the_top": {"height_A": 0.54, "neighbours_A": {"Si": [1.63]}, "next_atom_beyond_those_A": 1.99, "Voronoi_volume_A3": 13.2, "Bader_charge_e": -0.87}, "top_over_its_two_ends_eV": {"r²SCAN": [1.81, 0.5]}, "top_over_the_lowest_form_eV": {"r²SCAN": 1.81}}], "lowest_route_along_[2-1-10]": {"hops_in_a_repeat": 8, "repeat_A": {"[2-1-10]": 6.76, "[01-10]": 11.71}, "highest_hop": 4, "migration_barrier_eV": {"r²SCAN": 1.81, "PBEsol": 2.12, "RPBE": 1.77}}, "lowest_route_along_[01-10]": {"hops_in_a_repeat": 8, "repeat_A": {"[2-1-10]": 6.76, "[01-10]": 11.71}, "highest_hop": 4, "migration_barrier_eV": {"r²SCAN": 1.81, "PBEsol": 2.12, "RPBE": 1.77}}}], "result": {"in the perfect crystal": {"carried_in_r²SCAN_by": "F as an interstitial", "activation_energy_eV": {"r²SCAN": 1.94, "PBEsol": 1.92, "RPBE": 1.95}}, "along [2-1-10]": {"carried_in_r²SCAN_by": "F as an interstitial", "activation_energy_eV": {"r²SCAN": 1.94, "PBEsol": 2.12, "RPBE": 1.84}}, "along [01-10]": {"carried_in_r²SCAN_by": "F as an interstitial", "activation_energy_eV": {"r²SCAN": 1.94, "PBEsol": 2.12, "RPBE": 1.84}}, "segregation_energy_eV_negative_if_bound": {"r²SCAN": -4.29, "PBEsol": -4.42, "RPBE": -4.04}, "easiest_top_over_the_lowest_state_in_the_perfect_crystal_eV": {"r²SCAN": -2.35, "PBEsol": -2.29, "RPBE": -2.19}, "easiest_direction_less_the_perfect_crystal_eV": {"r²SCAN": 0.0, "PBEsol": 0.2, "RPBE": -0.11}, "agreement": "The methods disagree on the sign. In RPBE the activation energy is lower along the interface. In PBEsol the activation energy is higher along the interface. In r²SCAN the difference is within 0.05 eV of zero. They span 0.31 eV, or 155% of the largest.", "with_the_segregation_energy_counted": {"about": "That difference plus the segregation energy is the change in the activation energy of the flux of F, while it's dilute and in equilibrium with the perfect crystal. A strongly bound one soon fills its sites, and then gains less.", "easiest_direction_less_the_perfect_crystal_eV": {"r²SCAN": -4.28, "PBEsol": -4.22, "RPBE": -4.14}, "agreement": "The methods agree on the sign. In r²SCAN, PBEsol and RPBE that flux has a lower activation energy along the interface. They span 0.14 eV, or 3% of the largest."}, "log10_rates": {"about": "The common logarithm of (kT/h) exp(−E/kT), per second, with that activation energy as E. The prefactor is assumed, and entropies and correlation are left out, so it may be off by a few powers of ten.", "at_100_C": {"easiest direction": {"r²SCAN": -13.3, "PBEsol": -15.7, "RPBE": -12.0, "spread": 3.7}, "perfect crystal": {"r²SCAN": -13.3, "PBEsol": -13.0, "RPBE": -13.4, "spread": 0.4}}, "at_400_C": {"easiest direction": {"r²SCAN": -1.4, "PBEsol": -2.7, "RPBE": -0.6, "spread": 2.1}, "perfect crystal": {"r²SCAN": -1.4, "PBEsol": -1.2, "RPBE": -1.5, "spread": 0.3}}}}, "structures": {"of": "F as an interstitial, at the interface, relaxed in r²SCAN", "cell_A": [[13.5215, 0.0, 0.0], [-6.7608, 11.71, 0.0], [0.0, 0.0, 24.551]], "interface_at_z_A": 12.28, "symbols": "Ru Ru Ru Ru Ru Ru Ru Ru Ru Ru Ru Ru Ru Ru Ru Ru Ru Ru Ru Ru Ru Ru Ru Ru Ru Si Si Si N N N N Si Si Si N N N N Si Si Si N N N N Si Si Si N N N N Si Si Si N N N N Si Si Si N N N N Ru Ru Ru Ru Ru Ru Ru Ru Ru Ru Ru Ru Ru Ru Ru Ru Ru Ru Ru Ru Ru Ru Ru Ru Ru Ru Ru Ru Ru Ru Ru Ru Ru Ru Ru Ru Ru Ru Ru Ru Ru Ru Ru Ru Ru Ru Ru Ru Ru Ru Ru Ru Ru Ru Ru Ru Ru Ru Ru Ru Ru Ru Ru Ru Ru Ru Ru Ru Ru Ru Ru Ru Ru Ru Ru Ru Ru Ru Ru Ru Ru Ru Ru Ru Ru Ru Ru Ru Ru Ru Ru Ru Ru Ru Ru Ru Ru Ru Ru Ru Ru Ru Ru Ru Ru Ru Ru Ru Ru Ru Ru Ru Ru Ru Ru Ru Ru Ru Ru Ru Ru Ru Ru Ru Ru Si Si Si N N N N Si Si Si N N N N Si Si Si N N N N Si Si Si N N N N Si Si Si N N N N Si Si Si N N N N Si Si Si N N N N Si Si Si N N N N Si Si Si N N N N Si Si Si N N N N Si Si Si N N N N Si Si Si N N N N Si Si Si N N N N Si Si Si N N N N Si Si Si N N N N Si Si Si N N N N Si Si Si N N N N Si Si Si N N N N F", "lowest_form_A": [[4.95, 10.17, 0.68], [10.39, 0.82, 0.84], [9.0, 3.11, 0.68], [7.59, 5.4, 0.71], [6.31, 7.77, 0.62], [-5.88, 10.24, 0.71], [-0.46, 0.89, 0.66], [-1.81, 3.14, 0.74], [-3.13, 5.49, 0.62], [-4.51, 7.81, 0.79], [-3.19, 10.16, 0.62], [2.24, 0.79, 0.64], [0.85, 3.18, 0.82], [-0.44, 5.47, 0.64], [-1.72, 7.78, 0.71], [-0.43, 10.15, 0.68], [4.94, 0.76, 0.74], [3.58, 3.05, 0.82], [2.33, 5.48, 0.82], [1.0, 7.76, 0.66], [2.27, 10.11, 0.84], [7.61, 0.78, 0.84], [6.22, 3.07, 0.66], [4.96, 5.45, 0.64], [3.63, 7.81, 0.74], [5.56, 6.4, 21.94], [5.19, 9.4, 21.88], [2.72, 7.6, 21.95], [4.49, 7.79, 22.01], [11.28, 1.07, 21.82], [6.95, 1.43, 21.82], [2.04, 9.21, 21.82], [-1.22, 10.32, 21.88], [5.22, 1.65, 21.95], [-4.0, 11.5, 21.94], [4.5, 0.03, 22.01], [4.53, 5.0, 21.82], [0.17, 5.33, 21.82], [2.06, 1.39, 21.82], [-1.19, 2.46, 21.95], [-1.56, 5.52, 21.94], [9.54, 3.7, 21.88], [-2.23, 3.9, 22.01], [-2.26, 8.89, 21.8], [6.95, 9.22, 21.8], [8.83, 5.32, 21.8], [7.97, 1.47, 23.22], [1.5, 10.07, 23.22], [10.8, 0.17, 23.22], [9.01, 0.0, 23.22], [2.04, 6.82, 23.37], [6.61, 6.43, 23.38], [4.72, 10.33, 23.2], [1.08, 5.34, 23.28], [1.6, 2.17, 23.28], [4.08, 4.2, 23.28], [2.25, 3.9, 23.21], [-4.5, 10.58, 23.38], [-0.18, 10.26, 23.2], [4.88, 2.63, 23.37], [7.9, 9.18, 23.23], [8.38, 6.16, 23.23], [-2.76, 8.08, 23.23], [-4.51, 7.81, 23.18], [8.97, 2.83, 23.2], [-0.17, 2.26, 23.37], [-2.11, 6.41, 23.38], [3.63, 10.95, 2.86], [8.99, 1.59, 2.86], [7.65, 3.9, 2.76], [6.31, 6.28, 2.84], [4.98, 8.61, 2.74], [6.3, 10.96, 2.76], [11.73, 1.59, 2.79], [10.34, 3.93, 2.74], [9.01, 6.21, 2.76], [7.62, 8.62, 2.76], [-4.49, 10.92, 2.84], [0.91, 1.55, 2.78], [-0.49, 3.95, 2.8], [-1.83, 6.24, 2.84], [-3.12, 8.62, 2.76], [-1.8, 10.91, 2.74], [3.6, 1.52, 2.81], [2.25, 3.91, 2.82], [0.88, 6.25, 2.78], [-0.43, 8.6, 2.76], [0.89, 10.91, 2.86], [6.29, 1.58, 2.79], [4.97, 3.94, 2.78], [3.66, 6.27, 2.81], [2.26, 8.57, 2.79], [4.97, 10.15, 4.92], [10.36, 0.81, 4.92], [9.01, 3.16, 4.92], [7.66, 5.47, 4.91], [6.3, 7.83, 4.91], [7.65, 10.16, 4.9], [-0.46, 0.8, 4.92], [11.7, 3.14, 4.93], [10.35, 5.47, 4.92], [-4.51, 7.82, 4.91], [-3.14, 10.16, 4.92], [2.25, 0.79, 4.91], [0.89, 3.14, 4.92], [-0.46, 5.49, 4.91], [-1.8, 7.83, 4.91], [-0.47, 10.15, 4.93], [4.96, 0.79, 4.94], [3.62, 3.13, 4.93], [2.25, 5.5, 4.93], [0.9, 7.82, 4.93], [2.26, 10.15, 4.93], [7.64, 0.79, 4.93], [6.31, 3.14, 4.93], [4.96, 5.48, 4.92], [3.61, 7.83, 4.93], [3.59, 10.95, 7.07], [9.01, 1.59, 7.08], [7.66, 3.93, 7.07], [6.31, 6.27, 7.09], [4.94, 8.61, 7.07], [6.3, 10.95, 7.05], [11.72, 1.58, 7.07], [10.37, 3.92, 7.07], [9.01, 6.29, 7.05], [7.66, 8.6, 7.05], [-4.51, 10.95, 7.07], [0.9, 1.6, 7.08], [-0.44, 3.92, 7.09], [-1.8, 6.28, 7.08], [-3.18, 8.61, 7.06], [-1.8, 10.97, 7.07], [3.61, 1.61, 7.09], [2.26, 3.93, 7.05], [0.91, 6.27, 7.1], [-0.46, 8.62, 7.08], [0.89, 10.96, 7.09], [6.31, 1.61, 7.09], [4.95, 3.93, 7.09], [3.59, 6.27, 7.1], [2.23, 8.61, 7.09], [4.93, 10.18, 9.18], [10.36, 0.81, 9.19], [9.01, 3.14, 9.21], [7.72, 5.49, 9.16], [6.31, 7.86, 9.17], [7.63, 10.13, 9.13], [-0.43, 0.82, 9.19], [-1.76, 3.13, 9.2], [10.35, 5.51, 9.15], [-4.53, 7.84, 9.25], [-3.16, 10.16, 9.15], [2.25, 0.83, 9.15], [0.91, 3.13, 9.25], [-0.43, 5.48, 9.17], [-1.83, 7.89, 9.16], [-0.45, 10.18, 9.22], [4.96, 0.88, 9.22], [3.63, 3.17, 9.27], [2.22, 5.52, 9.27], [0.86, 7.84, 9.26], [2.23, 10.18, 9.22], [7.66, 0.83, 9.22], [6.32, 3.19, 9.25], [4.93, 5.48, 9.17], [3.55, 7.82, 9.23], [3.54, 10.99, 11.23], [9.04, 1.55, 11.27], [7.68, 4.04, 11.34], [6.34, 6.3, 11.11], [4.9, 8.56, 11.28], [6.33, 10.96, 11.16], [11.71, 1.48, 11.25], [10.49, 3.95, 11.21], [9.04, 6.22, 11.31], [7.59, 8.65, 11.38], [-4.53, 10.9, 11.1], [0.96, 1.54, 11.33], [-0.35, 3.92, 11.37], [-1.84, 6.3, 11.12], [-3.12, 8.67, 11.32], [-1.88, 11.06, 11.22], [3.55, 1.67, 11.39], [2.26, 3.94, 11.26], [0.82, 6.24, 11.35], [-0.55, 8.59, 11.34], [0.92, 11.02, 11.27], [6.42, 1.67, 11.29], [4.97, 4.03, 11.36], [3.55, 6.21, 11.38], [2.13, 8.7, 11.3], [5.65, 6.4, 13.3], [5.51, 9.57, 13.37], [2.9, 7.56, 13.35], [4.66, 7.9, 13.37], [11.21, 1.22, 13.29], [6.81, 1.34, 13.32], [2.12, 9.09, 13.32], [-1.16, 10.15, 13.32], [5.1, 1.51, 13.33], [-4.07, 11.4, 13.29], [-2.27, 11.53, 13.36], [4.53, 5.03, 13.23], [0.18, 5.28, 13.21], [2.1, 1.35, 13.21], [-1.24, 2.57, 13.32], [-1.56, 5.56, 13.28], [9.38, 3.68, 13.31], [11.14, 3.96, 13.35], [-2.14, 8.74, 13.23], [7.1, 8.88, 13.34], [8.66, 5.25, 13.22], [7.92, 1.36, 14.63], [1.6, 10.04, 14.64], [10.76, 0.2, 14.62], [9.01, -0.03, 14.56], [2.29, 6.68, 14.72], [6.57, 6.32, 14.77], [4.7, 10.29, 14.73], [1.22, 5.28, 14.61], [1.56, 2.26, 14.6], [4.0, 4.09, 14.61], [2.26, 3.87, 14.51], [-4.52, 10.58, 14.75], [-0.16, 10.21, 14.71], [4.67, 2.47, 14.72], [8.06, 9.1, 14.71], [8.3, 6.15, 14.66], [-2.7, 7.92, 14.66], [-4.42, 7.71, 14.67], [8.93, 2.8, 14.71], [-0.19, 2.48, 14.7], [-1.98, 6.35, 14.75], [5.55, 6.34, 16.15], [5.22, 9.39, 16.13], [2.75, 7.58, 16.15], [4.51, 7.77, 16.13], [11.27, 1.02, 16.1], [6.97, 1.4, 16.12], [2.04, 9.2, 16.12], [-1.2, 10.26, 16.12], [5.22, 1.6, 16.14], [-4.01, 11.49, 16.14], [4.51, -0.02, 16.11], [4.51, 4.91, 16.1], [0.25, 5.3, 16.1], [2.02, 1.4, 16.08], [-1.2, 2.43, 16.13], [-1.51, 5.47, 16.15], [9.51, 3.67, 16.12], [11.27, 3.86, 16.11], [-2.22, 8.82, 16.1], [7.0, 9.19, 16.12], [8.79, 5.28, 16.11], [7.97, 1.4, 17.54], [1.55, 10.07, 17.54], [10.78, 0.17, 17.53], [9.02, -0.02, 17.53], [2.24, 6.74, 17.59], [6.54, 6.33, 17.59], [4.75, 10.26, 17.56], [1.22, 5.3, 17.54], [1.54, 2.26, 17.53], [4.01, 4.07, 17.54], [2.26, 3.87, 17.52], [-4.52, 10.66, 17.59], [-0.21, 10.25, 17.56], [4.74, 2.46, 17.58], [7.98, 9.21, 17.55], [8.31, 6.16, 17.54], [-2.74, 7.97, 17.53], [-4.5, 7.78, 17.54], [9.01, 2.83, 17.56], [-0.22, 2.43, 17.57], [-2.0, 6.35, 17.58], [5.55, 6.36, 19.02], [5.22, 9.4, 19.0], [2.75, 7.6, 19.03], [4.51, 7.79, 19.04], [11.29, 1.02, 18.98], [6.98, 1.44, 18.98], [2.02, 9.21, 18.99], [-1.21, 10.27, 18.99], [5.22, 1.6, 19.03], [-4.01, 11.51, 19.02], [4.51, -0.01, 19.03], [4.52, 4.92, 18.98], [0.23, 5.33, 18.98], [2.02, 1.41, 18.98], [-1.2, 2.46, 19.02], [-1.53, 5.5, 19.02], [9.52, 3.7, 18.99], [-2.25, 3.89, 19.03], [-2.23, 8.83, 18.97], [6.98, 9.24, 18.98], [8.78, 5.31, 18.98], [7.98, 1.43, 20.41], [1.53, 10.09, 20.41], [10.78, 0.18, 20.41], [9.02, -0.01, 20.44], [2.24, 6.75, 20.48], [6.54, 6.36, 20.47], [4.73, 10.27, 20.42], [1.21, 5.32, 20.42], [1.54, 2.28, 20.41], [4.01, 4.09, 20.42], [2.25, 3.9, 20.44], [-4.51, 10.66, 20.47], [-0.23, 10.28, 20.42], [4.74, 2.48, 20.47], [7.98, 9.23, 20.4], [8.3, 6.19, 20.4], [-2.75, 7.98, 20.4], [-4.5, 7.8, 20.42], [9.02, 2.86, 20.42], [-0.22, 2.45, 20.47], [-2.03, 6.37, 20.46], [-0.36, -0.53, 13.22]], "top_of_the_easiest_route_A": [[4.95, 10.17, 0.68], [10.39, 0.82, 0.84], [9.0, 3.11, 0.68], [7.59, 5.4, 0.71], [6.31, 7.77, 0.62], [-5.88, 10.24, 0.71], [-0.46, 0.89, 0.66], [-1.81, 3.14, 0.74], [-3.13, 5.49, 0.62], [-4.51, 7.81, 0.79], [-3.19, 10.16, 0.62], [2.24, 0.79, 0.64], [0.85, 3.18, 0.82], [-0.44, 5.47, 0.64], [-1.72, 7.78, 0.71], [-0.43, 10.15, 0.68], [4.94, 0.76, 0.74], [3.58, 3.05, 0.82], [2.33, 5.48, 0.82], [1.0, 7.76, 0.66], [2.27, 10.11, 0.84], [7.61, 0.78, 0.84], [6.22, 3.07, 0.66], [4.96, 5.45, 0.64], [3.63, 7.81, 0.74], [5.56, 6.4, 21.94], [5.19, 9.4, 21.88], [2.72, 7.6, 21.95], [4.49, 7.79, 22.01], [11.28, 1.07, 21.82], [6.95, 1.43, 21.82], [2.04, 9.21, 21.82], [-1.22, 10.32, 21.88], [5.22, 1.65, 21.95], [-4.0, 11.5, 21.94], [4.5, 0.03, 22.01], [4.53, 5.0, 21.82], [0.17, 5.33, 21.82], [2.06, 1.39, 21.82], [-1.19, 2.46, 21.95], [-1.56, 5.52, 21.94], [9.54, 3.7, 21.88], [-2.23, 3.9, 22.01], [-2.26, 8.89, 21.8], [6.95, 9.22, 21.8], [8.83, 5.32, 21.8], [7.97, 1.47, 23.22], [1.5, 10.07, 23.22], [10.8, 0.17, 23.22], [9.01, 0.0, 23.22], [2.04, 6.82, 23.37], [6.61, 6.43, 23.38], [4.72, 10.33, 23.2], [1.08, 5.34, 23.28], [1.6, 2.17, 23.28], [4.08, 4.2, 23.28], [2.25, 3.9, 23.21], [-4.5, 10.58, 23.38], [-0.18, 10.26, 23.2], [4.88, 2.63, 23.37], [7.9, 9.18, 23.23], [8.38, 6.16, 23.23], [-2.76, 8.08, 23.23], [-4.51, 7.81, 23.18], [8.97, 2.83, 23.2], [-0.17, 2.26, 23.37], [-2.11, 6.41, 23.38], [3.63, 10.94, 2.86], [8.99, 1.59, 2.86], [7.65, 3.89, 2.76], [6.31, 6.27, 2.84], [4.98, 8.6, 2.73], [6.3, 10.95, 2.76], [11.73, 1.58, 2.78], [10.34, 3.92, 2.73], [9.01, 6.2, 2.75], [7.62, 8.62, 2.75], [-4.49, 10.92, 2.84], [0.91, 1.54, 2.77], [-0.5, 3.94, 2.8], [-1.83, 6.24, 2.84], [-3.12, 8.61, 2.75], [-1.81, 10.9, 2.73], [3.6, 1.51, 2.8], [2.25, 3.91, 2.82], [0.88, 6.25, 2.78], [-0.43, 8.59, 2.76], [0.89, 10.9, 2.86], [6.29, 1.57, 2.78], [4.97, 3.93, 2.78], [3.66, 6.27, 2.8], [2.26, 8.57, 2.78], [4.97, 10.14, 4.91], [10.36, 0.8, 4.92], [9.01, 3.15, 4.92], [7.66, 5.46, 4.9], [6.3, 7.82, 4.91], [7.65, 10.15, 4.89], [-0.46, 0.79, 4.91], [11.7, 3.13, 4.93], [10.35, 5.46, 4.92], [-4.51, 7.81, 4.89], [-3.14, 10.15, 4.91], [2.25, 0.78, 4.9], [0.88, 3.13, 4.91], [-0.46, 5.48, 4.9], [-1.8, 7.82, 4.9], [-0.48, 10.14, 4.92], [4.96, 0.78, 4.92], [3.61, 3.12, 4.92], [2.25, 5.49, 4.92], [0.9, 7.81, 4.92], [2.26, 10.14, 4.93], [7.64, 0.78, 4.93], [6.3, 3.12, 4.92], [4.96, 5.47, 4.91], [3.6, 7.82, 4.93], [3.59, 10.94, 7.07], [9.01, 1.57, 7.08], [7.66, 3.91, 7.06], [6.31, 6.25, 7.07], [4.93, 8.59, 7.06], [6.29, 10.94, 7.04], [11.73, 1.56, 7.08], [10.36, 3.9, 7.07], [9.01, 6.27, 7.04], [7.66, 8.57, 7.02], [-4.52, 10.94, 7.05], [0.89, 1.58, 7.06], [-0.44, 3.9, 7.08], [-1.81, 6.26, 7.07], [-3.18, 8.58, 7.03], [-1.8, 10.95, 7.05], [3.62, 1.59, 7.07], [2.25, 3.92, 7.03], [0.9, 6.25, 7.08], [-0.46, 8.6, 7.06], [0.89, 10.94, 7.08], [6.31, 1.59, 7.08], [4.95, 3.91, 7.08], [3.58, 6.25, 7.08], [2.22, 8.59, 7.08], [4.93, 10.15, 9.17], [10.36, 0.78, 9.2], [9.01, 3.12, 9.2], [7.72, 5.46, 9.15], [6.3, 7.82, 9.14], [7.6, 10.08, 9.1], [-0.43, 0.77, 9.21], [-1.76, 3.09, 9.2], [10.34, 5.48, 9.15], [-4.53, 7.81, 9.23], [-3.14, 10.13, 9.11], [2.25, 0.85, 9.11], [0.89, 3.11, 9.23], [-0.44, 5.47, 9.16], [-1.84, 7.87, 9.14], [-0.46, 10.16, 9.2], [4.95, 0.86, 9.2], [3.63, 3.14, 9.25], [2.22, 5.49, 9.25], [0.85, 7.81, 9.24], [2.22, 10.15, 9.2], [7.66, 0.8, 9.2], [6.32, 3.17, 9.24], [4.93, 5.46, 9.15], [3.53, 7.78, 9.2], [3.54, 10.94, 11.22], [9.03, 1.52, 11.26], [7.68, 4.01, 11.32], [6.34, 6.27, 11.1], [4.88, 8.51, 11.22], [6.28, 10.85, 11.19], [11.72, 1.43, 11.27], [10.49, 3.92, 11.21], [9.03, 6.19, 11.31], [7.56, 8.57, 11.31], [-4.56, 10.91, 10.94], [0.96, 1.56, 11.29], [-0.35, 3.9, 11.37], [-1.85, 6.29, 11.11], [-3.13, 8.63, 11.28], [-1.9, 11.04, 11.21], [3.56, 1.67, 11.38], [2.25, 3.92, 11.24], [0.82, 6.22, 11.35], [-0.56, 8.57, 11.31], [0.91, 10.98, 11.25], [6.42, 1.64, 11.28], [4.96, 3.99, 11.35], [3.54, 6.18, 11.36], [2.12, 8.66, 11.28], [5.64, 6.36, 13.28], [5.38, 9.44, 13.34], [2.84, 7.54, 13.32], [4.61, 7.84, 13.35], [11.36, 1.18, 13.32], [6.82, 1.34, 13.32], [2.15, 9.1, 13.32], [-1.15, 10.14, 13.3], [5.12, 1.56, 13.32], [-3.99, 11.57, 13.61], [-2.28, 11.55, 13.34], [4.52, 5.0, 13.22], [0.18, 5.28, 13.22], [2.2, 1.44, 13.29], [-1.18, 2.59, 13.33], [-1.56, 5.57, 13.28], [9.4, 3.7, 13.31], [11.16, 3.96, 13.35], [-2.18, 8.76, 13.23], [7.02, 9.03, 13.36], [8.68, 5.26, 13.22], [7.94, 1.37, 14.62], [1.6, 10.06, 14.62], [10.8, 0.22, 14.62], [9.04, -0.02, 14.54], [2.27, 6.7, 14.73], [6.57, 6.34, 14.75], [4.8, 10.33, 14.7], [1.21, 5.3, 14.63], [1.6, 2.31, 14.66], [4.01, 4.11, 14.63], [2.27, 3.91, 14.56], [-4.43, 10.57, 14.93], [-0.16, 10.22, 14.7], [4.7, 2.48, 14.73], [8.03, 9.15, 14.73], [8.3, 6.17, 14.65], [-2.72, 7.94, 14.66], [-4.45, 7.74, 14.65], [8.95, 2.81, 14.7], [-0.15, 2.51, 14.73], [-2.0, 6.37, 14.74], [5.55, 6.36, 16.15], [5.25, 9.42, 16.13], [2.76, 7.61, 16.14], [4.51, 7.8, 16.11], [11.29, 1.03, 16.11], [6.99, 1.41, 16.11], [2.05, 9.22, 16.11], [-1.18, 10.26, 16.12], [5.25, 1.62, 16.15], [-3.97, 11.51, 16.28], [4.54, -0.0, 16.14], [4.52, 4.93, 16.11], [0.24, 5.32, 16.11], [2.04, 1.42, 16.14], [-1.19, 2.46, 16.14], [-1.52, 5.49, 16.15], [9.51, 3.69, 16.12], [11.28, 3.87, 16.11], [-2.21, 8.82, 16.1], [7.0, 9.21, 16.16], [8.79, 5.3, 16.1], [7.98, 1.41, 17.54], [1.56, 10.08, 17.54], [10.79, 0.18, 17.54], [9.03, -0.01, 17.53], [2.25, 6.76, 17.58], [6.55, 6.35, 17.58], [4.76, 10.28, 17.56], [1.22, 5.32, 17.55], [1.55, 2.28, 17.57], [4.02, 4.09, 17.55], [2.26, 3.9, 17.54], [-4.51, 10.66, 17.67], [-0.2, 10.26, 17.56], [4.76, 2.48, 17.58], [7.99, 9.22, 17.58], [8.31, 6.18, 17.53], [-2.73, 7.98, 17.54], [-4.49, 7.79, 17.54], [9.01, 2.85, 17.56], [-0.21, 2.45, 17.59], [-2.01, 6.36, 17.58], [5.56, 6.37, 19.02], [5.22, 9.41, 19.0], [2.75, 7.61, 19.03], [4.51, 7.8, 19.03], [11.29, 1.03, 18.98], [6.99, 1.44, 18.98], [2.02, 9.22, 18.98], [-1.2, 10.28, 18.99], [5.23, 1.62, 19.03], [-4.0, 11.53, 19.08], [4.51, 0.0, 19.05], [4.53, 4.94, 18.99], [0.23, 5.34, 18.99], [2.03, 1.42, 19.01], [-1.2, 2.47, 19.03], [-1.53, 5.51, 19.03], [9.52, 3.71, 18.99], [-2.24, 3.9, 19.03], [-2.22, 8.83, 18.97], [6.98, 9.24, 19.0], [8.78, 5.32, 18.97], [7.98, 1.43, 20.41], [1.53, 10.09, 20.41], [10.78, 0.18, 20.41], [9.02, -0.0, 20.44], [2.24, 6.76, 20.47], [6.54, 6.37, 20.47], [4.73, 10.27, 20.42], [1.21, 5.33, 20.42], [1.54, 2.29, 20.43], [4.01, 4.09, 20.42], [2.26, 3.91, 20.45], [-4.51, 10.66, 20.5], [-0.22, 10.28, 20.42], [4.74, 2.49, 20.47], [7.98, 9.22, 20.42], [8.3, 6.19, 20.4], [-2.75, 7.99, 20.4], [-4.5, 7.8, 20.42], [9.02, 2.86, 20.42], [-0.22, 2.46, 20.47], [-2.03, 6.38, 20.47], [1.51, -0.81, 12.81]]}, "notes_on_the_results": {"doubts": ["For F in place of Ru, with one Ru vacancy, at the interface: the final single point at its highest point along [2-1-10] is magnetic, which lowers it by 0.05 eV in r²SCAN, and it wasn't relaxed in that state.", "For F in place of Ru, with one Ru vacancy, at the interface: the final single point at its highest point along [01-10] is magnetic, which lowers it by 0.05 eV in r²SCAN, and it wasn't relaxed in that state.", "For F as an interstitial, at the interface: the host can rebuild around it into a structure that is 0.46 eV lower in r²SCAN, at the relaxations' settings. That was set aside, so its forms here are only metastable, and a route through rebuilt ones might have a lower top."]}, "run_times": ["search for forms and paths on the learned potential PET-MAD, 22 runs (95 to 319 atoms): 2 to 1,654 s each on 8 vCPUs (AMD EPYC, Intel Xeon).", "search for forms and paths on the learned potential PET-MAD, 2 runs (317 to 319 atoms): 8,961 to 14,668 s each on 16 vCPUs (Intel Xeon).", "force constants on the learned potential PET-MAD, from which DFT's optimiser starts, 18 runs (317 to 319 atoms): 132 to 1,155 s each on 8 vCPUs (AMD EPYC, Intel Xeon).", "r²SCAN relaxations of forms, paths and saddles in the DFT code, 22 runs (317 to 319 atoms): 14 to 258 s each on one H100.", "r²SCAN single point, with a search for lower electronic states, in the DFT code, 24 runs (96 to 319 atoms): 33 to 180 s each on one H100.", "PBEsol stresses of the perfect crystal, for its lattice, in the DFT code (2 atoms): 13 s on 16 vCPUs (AMD EPYC).", "PBEsol single point, with a search for lower electronic states, in the DFT code, 7 runs (317 to 319 atoms): 58 to 70 s each on one H100.", "RPBE stresses of the perfect crystal, for its lattice, in the DFT code (2 atoms): 13 s on 16 vCPUs (AMD EPYC).", "RPBE single point, with a search for lower electronic states, in the DFT code, 7 runs (317 to 319 atoms): 61 to 86 s each on one H100.", "r²SCAN relaxations of forms, paths and saddles in the DFT code, 8 runs (96 to 97 atoms): 221 to 1,678 s each on 8 vCPUs (AMD EPYC 9755, Intel Xeon).", "PBEsol single point, with a search for lower electronic states, in the DFT code, 4 runs (96 to 97 atoms): 311 to 858 s each on 8 vCPUs (AMD EPYC, AMD EPYC 9755).", "RPBE single point, with a search for lower electronic states, in the DFT code, 4 runs (96 to 97 atoms): 413 to 688 s each on 8 vCPUs (AMD EPYC, AMD EPYC 9755)."]}